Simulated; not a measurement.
{"formula": "ZrNbNi2Ge4", "space_group": "P4mm", "property": "optical response and colour of a metal", "method": {"name": "r²SCAN", "program": "dft", "known_error": "In our tests on 21 metals, its reflectance near 633 nm missed the measured one by 4 percentage points in the median, but by 19 to 28 in copper, TiN and AuAl₂, and in an earlier test by 38 in VN."}, "notes": ["The spectrum is that of independent particles, without local fields or spin–orbit coupling. The free electrons' damping isn't calculated, but taken as 0.1 eV. The transitions between bands are smeared by 0.1 eV, and their lifetimes, which would smooth peaks and dips, are left out.", "A reflectance is a flat surface's at normal incidence, and the colour is that of its mirror reflection in daylight. They and ε are means over polarisations. The film is free-standing and has that mean ε, and the sunlight is AM1.5G. The sphere is far smaller than the wavelength, and a value for a range is a mean over photon energy.", "These are the figures of the magnetic order that is given, and can change much with that order. The plasma energy and colour can be far off if the moments are false.", "The lowest plasmon is taken as the first energy at which ε₁ rises through zero with an ε₂ under 2, or under 5 if that zero is sharp. The strongest peak of energy loss can lie far higher. Over 8 eV ε₁ often grazes zero, so the plasmon can be many eV wide, and another zero could have counted. Its energy hasn't been tested against measurement.", "The remaining notes are on the crystal's structure and ground state.", "r²SCAN can give a metal moments that are too large, or that the real one lacks, and can choose the wrong order."], "caution": "The crystal's structure or ground state is in some doubt; see the notes after the results.", "values": {"unscreened_plasma_energy_of_free_electrons_eV": 2.81, "least_unscreened_plasma_energy_over_polarisations_eV": 2.3, "polarisation_of_plasmon_and_onset": "across c", "lowest_plasmon_eV": 18.39, "interband_onset_eV": null, "reflectance_percent": {"450 nm": 54, "550 nm": 52, "633 nm": 56, "650 nm": 56}, "permittivity_at_633_nm": {"ε1": 2.9, "ε2": 25}, "interband_ε2": {"0.5 eV": 57, "0.75 eV": 50, "1 eV": 35, "1.25 eV": 29, "1.5 eV": 28, "2 eV": 24, "3 eV": 17, "5 eV": 12}, "colour_CIELAB": {"L*": 78, "a*": 3, "b*": 0, "C*": 3}, "sunlight_absorbed_by_an_opaque_piece_percent": 44, "daylight_through_a_10_nm_film_percent": 20, "width_of_hyperbolic_range_eV": 0.0, "absorption_of_a_small_sphere_in_water_um2_per_um3": {"400 to 700 nm": 12, "700 to 1350 nm": 4.1}, "mean_interband_ε2_from_800_to_2500_nm": 39}, "structure": {"cell": {"a": 3.708, "c": 9.011}, "sites": [["Zr", "1a", 0, 0, 0], ["Nb", "1b", 0.5, 0.5, 0.472], ["Ni", "2c", 0.5, 0, 0.7295], ["Ge", "1a", 0, 0, 0.5632], ["Ge", "1b", 0.5, 0.5, 0.8916], ["Ge", "2c", 0.5, 0, 0.2431]], "relaxed_in": "r²SCAN", "starting_structure": "a calculated one from the Open Quantum Materials Database"}, "ground_state": {"method": "r²SCAN", "program": "dft", "energy_above_hull_meV_per_atom": 39, "magnetic_order": "ferromagnetic", "kind_of_order_is_decided_in_this_method": false}, "notes_on_the_results": {"notes": ["The free electrons' plasma energy is 2.81 eV (3.0 across c and 2.3 along c). The plasmon is given for light polarised across c, where the crystal conducts best. That polarisation's ε₁ first rises through zero at 0.47 eV, but with an ε₂ of 76 that is too damped to count as a plasmon. The lowest zero that is sharp, or has little loss, is the plasmon at 18.39 eV.", "For light polarised across c, the ε₂ of the transitions between bands is already over 1 at 0.3 eV, the lowest energy that is looked at, so no onset is given. A clear window, in which it stays under 1 just above the plasmon, is looked for only where the plasmon lies under 5 eV.", "At 633 nm, depending on the polarisation, it reflects 58% across c and 53% along c, a contrast of 5 points.", "The absorption of a small sphere of it in water has no strong, clear peak between 0.5 and 5 eV, but rises to 41 μm² per μm³ by 5 eV. The sphere's plasmon needs ε₁ near −3.5 and a small ε₂.", "From 3.89 eV to 4.32 eV, ε₁ is negative for one polarisation and positive for another, and that is the widest of several such stretches. But to count as hyperbolic it has to be larger in size than ε₂ in both, and no such range is 0.05 eV wide. Within that stretch it comes nearest at 3.92 eV, where ε is 0.32 + 14i across c and −0.37 + 16i along c.", "The remaining notes are on the crystal's structure and ground state.", "The magnetic order is undecided, since the lowest states are too close to rank with confidence."]}, "run_times": {"this_property": ["r²SCAN single point with independent-particle optics (8 atoms, 784 k-points, 196-point k-mesh for the optics, 118 bands, k·p interpolation between the k-points, spin-polarised): 2.2 min on 4 vCPUs (AMD EPYC)."]}}